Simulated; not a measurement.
{"material": "amorphous SiO₂/largely crystalline HfO₂ with an oxide layer of 50% In and 50% Sr", "family": "dipole layers between amorphous silica and largely crystalline hafnia", "design": {"dopant": "Sr", "codopant": "In", "share": 50}, "added_cations_1e14_per_cm2": {"In": 3.63, "Sr": 3.63}, "method": "Learned potentials made this structure. NEP89 quenched the two films, and PET-MAD relaxed them, and then, with every mass set to 25 u, melted the middle of the stack at 5000 K, held it at 3200 K for 4.5 ps, cooled it to 1400 K in 9 ps and then to 100 K, and relaxed it. r²SCAN at 500 eV (PAW, Γ point, dipole correction) then relaxed it for up to 12 steps, towards 0.12 eV/Å. Atoms tagged 0 stayed where the potentials put them, and those tagged 2 moved as one body. The undoped stacks' and crystalline oxides' values were calculated beforehand in the DFT code, with the same PAW files. A threshold shift is the vacuum step of a blank, which is the same stack with a layer of HfO₂, less this stack's.", "check_against_measurements": "This method missed its check: for six elements, differences between mean shifts were 0.32 V off, where 0.25 was allowed and predicting no change gives 0.44. That supports a large change's direction, and not its size. The other quantities are unchecked. No measured shift was compared for In. Measured with Sr alone, in other stacks: the most negative of five caps of unknown dose (Kirsch et al., Applied Physics Letters, 2008), whose shifts were 0.25 to 0.6 V in size (Sivasubramani et al., VLSI Symposium 2007).", "limits": "There is no silicon channel, gate metal or fixed charge, and the layer was put at the interface by hand. The potentials have no explicit long-range electrostatics. PET-MAD's energies favour large dipoles more than r²SCAN's do, so it probably exaggerates differences between layers. The slab's free faces can set its gap. The melt's height is fixed by an assumed volume for each oxide, which the added thickness mostly repeats.", "note": "This is one small glass. Its step scatters from glass to glass by 0.6 to 1.2 V, depending on the layer, so only the mean of many is a prediction. A state's shares are as the DFT code divides it among the atoms, and another division would give other shares.", "zero_of_the_shifts": "The blank only adds HfO₂ to HfO₂, which should shift nothing, yet its vacuum step lies 0.26 ± 0.05 V from that of the stack with no layer, for an unknown cause. So the zero of these shifts is unsure by about that much, and those from the blank were mostly more negative than the measured ones.", "threshold_shift_of_all_cells_V": {"mean": -0.814, "standard_error": 0.07, "cells": 127, "mean_from_the_stack_with_no_layer": -0.549}, "r2SCAN": {"vacuum_step_hafnia_less_silica_eV": -1.719, "slab_gap_eV": 3.055, "highest_filled_state_shares": {"Si": 0.03, "O": 0.93, "Hf": 0.0, "Sr": 0.02, "In": 0.02}, "lowest_empty_state_shares": {"Si": 0.01, "O": 0.5, "Hf": 0.25, "Sr": 0.01, "In": 0.23}, "threshold_shift_V": -0.064, "largest_force_left_eV_per_angstrom": 0.645, "dopants": {"In": {"effective_coordination_number": 4.31, "oxygen_bond_angstrom": 2.104, "share_of_its_oxygens_on_Si": 0.67, "share_of_its_oxygens_on_Hf": 0.39}, "Sr": {"effective_coordination_number": 6.73, "oxygen_bond_angstrom": 2.631, "share_of_its_oxygens_on_Si": 0.65, "share_of_its_oxygens_on_Hf": 0.5}}, "Si_O_Si_bridges": 38, "oxygens_on_one_Si": 20, "O_O_bonds": 0}, "structure_from_the_learned_potentials": {"cell_angstrom": [10.5, 10.5, 29.0], "elements": "Si Si Si O O Si O Si O O O O O Si O Si O Si O O O Si O O Si O O O O O Si Si Si O Si Si O Si O O O O Si O Si O O O O O Si Si O O O Si Si O O O Si O O Si O O O O O O O O O O Hf O Hf Hf Hf O O Hf O O O O O O Hf Hf O Hf Hf O O Hf Hf O O Hf Hf Hf O O O Hf O Hf O Hf Hf O O O O O Hf O O Hf O O O O O O O O O O Hf O O O O O Hf O O Hf O O O Hf O Sr O Sr O Sr O In Sr In In O O O O O O In", "tags": "011111111000010101011101111100100011001111100111110000000001000010010111211122221121122112212122121221212111221211121122111121211211222121222221111111111111111111", "positions_angstrom": [[6.223, 4.49, 6.444], [5.478, 4.594, 9.32], [8.693, 2.442, 10.932], [6.882, 3.94, 15.336], [9.686, 4.453, 15.165], [2.524, 5.553, 9.9], [1.096, 4.872, 9.266], [0.118, 5.736, 15.45], [1.464, 5.141, 16.22], [4.187, 0.811, 5.794], [7.568, 8.087, 5.896], [6.368, 3.982, 7.972], [7.666, 4.291, 5.696], [6.402, 6.452, 11.614], [9.73, 7.758, 7.377], [4.594, 1.435, 13.598], [4.166, 2.169, 7.988], [10.424, 1.498, 12.907], [9.373, 4.705, 7.631], [9.503, 1.17, 11.536], [4.691, 0.926, 10.34], [2.361, 10.156, 12.42], [4.89, 8.663, 6.249], [0.421, 6.513, 14.053], [9.151, 10.172, 14.709], [6.033, 5.439, 12.909], [7.963, 6.87, 11.962], [6.904, 9.457, 10.565], [3.679, 10.112, 8.087], [10.27, 10.38, 7.104], [5.808, 1.972, 10.855], [9.988, 9.17, 8.118], [6.169, 7.696, 6.705], [6.127, 0.39, 8.269], [6.911, 9.447, 8.96], [2.785, 6.074, 16.434], [9.416, 6.224, 5.347], [9.2, 7.764, 5.842], [9.578, 3.295, 9.873], [3.916, 5.118, 9.082], [2.638, 8.852, 13.322], [0.918, 0.2, 12.945], [1.429, 8.456, 10.164], [8.571, 9.499, 8.795], [10.389, 3.931, 8.644], [6.369, 5.668, 10.148], [7.324, 1.829, 10.328], [5.289, 3.412, 10.424], [2.486, 5.244, 11.463], [5.034, 1.64, 16.947], [9.216, 4.729, 6.001], [3.746, 9.859, 6.467], [6.428, 7.874, 8.328], [5.076, 3.48, 5.839], [2.205, 9.547, 5.927], [0.645, 10.102, 5.771], [0.906, 2.618, 6.102], [0.977, 9.071, 8.738], [0.717, 1.18, 5.299], [2.345, 7.176, 9.764], [3.995, 2.358, 6.368], [5.842, 6.102, 6.406], [2.51, 2.918, 5.976], [4.596, 0.791, 8.75], [8.368, 3.553, 12.059], [0.59, 2.769, 7.722], [10.373, 3.712, 5.425], [2.293, 9.652, 10.885], [10.183, 8.895, 5.076], [10.429, 9.702, 15.582], [5.822, 1.894, 12.505], [3.223, 6.416, 17.945], [9.772, 4.616, 22.102], [8.112, 2.0, 16.844], [5.973, 10.196, 16.208], [5.779, 4.646, 17.923], [1.022, 0.481, 22.395], [6.271, 8.389, 23.492], [2.767, 3.142, 23.494], [6.271, 9.863, 22.103], [8.106, 5.346, 20.175], [9.629, 3.862, 19.978], [6.271, 1.89, 21.909], [0.933, 10.392, 20.222], [0.12, 7.637, 19.1], [4.519, 1.846, 23.867], [1.021, 1.851, 23.867], [10.044, 2.243, 18.838], [6.173, 4.175, 19.827], [9.771, 3.144, 23.494], [2.772, 9.866, 22.108], [9.781, 9.178, 19.988], [6.268, 3.141, 23.494], [9.854, 6.828, 16.385], [1.021, 7.099, 23.868], [9.774, 8.393, 23.496], [4.159, 1.078, 18.714], [2.772, 1.893, 21.909], [6.408, 10.423, 18.306], [4.521, 0.479, 22.394], [4.519, 5.727, 22.387], [8.171, 1.161, 18.618], [6.274, 7.139, 21.905], [4.495, 5.283, 20.341], [8.017, 1.846, 23.865], [9.719, 3.091, 16.643], [5.193, 7.859, 19.095], [1.037, 0.821, 18.188], [8.022, 7.096, 23.861], [1.02, 5.732, 22.391], [6.362, 9.163, 19.984], [1.017, 4.293, 23.921], [4.198, 5.353, 15.897], [4.447, 2.819, 14.414], [7.719, 2.808, 19.709], [4.52, 4.287, 23.915], [9.002, 6.624, 18.267], [0.976, 4.682, 20.293], [9.777, 1.895, 21.91], [2.772, 8.391, 23.494], [4.791, 2.742, 19.714], [5.445, 8.309, 16.189], [2.774, 10.276, 17.99], [9.554, 4.639, 18.085], [8.019, 4.288, 23.916], [8.041, 8.09, 19.489], [9.774, 9.866, 22.107], [8.035, 0.004, 20.37], [7.808, 9.93, 15.621], [6.27, 4.613, 22.102], [5.35, 6.744, 17.491], [9.66, 10.275, 18.295], [4.522, 7.094, 23.861], [2.77, 7.142, 21.907], [9.782, 7.145, 21.908], [5.211, 0.281, 14.509], [8.02, 5.728, 22.39], [0.709, 1.873, 16.537], [2.768, 4.615, 22.105], [8.021, 0.477, 22.394], [4.523, 9.536, 23.919], [8.02, 9.538, 23.92], [1.023, 9.541, 23.924], [5.224, 3.552, 16.173], [2.426, 2.193, 18.866], [0.048, 5.067, 12.012], [5.285, 7.544, 11.816], [7.715, 7.232, 14.715], [0.551, 2.919, 12.849], [2.699, 8.264, 19.563], [3.392, 0.884, 12.698], [1.14, 8.445, 14.641], [3.676, 6.561, 13.148], [8.66, 8.781, 11.439], [2.889, 3.852, 20.037], [9.355, 1.209, 14.172], [8.915, 9.107, 13.494], [4.626, 10.378, 20.276], [2.638, 7.385, 15.55], [0.096, 8.07, 11.022], [7.326, 6.712, 17.203], [6.842, 3.656, 13.353]]}, "structure_after_r2SCAN": {"cell_angstrom": [10.5, 10.5, 29.0], "elements": "Si Si Si O O Si O Si O O O O O Si O Si O Si O O O Si O O Si O O O O O Si Si Si O Si Si O Si O O O O Si O Si O O O O O Si Si O O O Si Si O O O Si O O Si O O O O O O O O O O Hf O Hf Hf Hf O O Hf O O O O O O Hf Hf O Hf Hf O O Hf Hf O O Hf Hf Hf O O O Hf O Hf O Hf Hf O O O O O Hf O O Hf O O O O O O O O O O Hf O O O O O Hf O O Hf O O O Hf O Sr O Sr O Sr O In Sr In In O O O O O O In", "tags": "011111111000010101011101111100100011001111100111110000000001000010010111211122221121122112212122121221212111221211121122111121211211222121222221111111111111111111", "positions_angstrom": [[6.223, 4.49, 6.444], [5.454, 4.539, 9.33], [8.69, 2.336, 10.908], [6.622, 2.887, 15.48], [9.004, 3.929, 15.057], [2.526, 5.5, 9.898], [1.07, 4.836, 9.318], [-0.453, 5.158, 15.392], [0.955, 4.549, 15.988], [4.187, 0.811, 5.794], [7.568, 8.087, 5.896], [6.368, 3.982, 7.972], [7.666, 4.291, 5.696], [6.532, 6.177, 11.782], [9.73, 7.758, 7.377], [4.548, 1.172, 13.542], [4.166, 2.169, 7.988], [10.319, 1.37, 13.008], [9.373, 4.705, 7.631], [9.501, 1.092, 11.569], [4.676, 0.889, 10.343], [2.212, 9.912, 12.495], [4.89, 8.663, 6.249], [-0.267, 6.093, 14.072], [9.041, 9.826, 14.716], [6.213, 5.11, 13.058], [8.13, 6.526, 11.902], [6.9, 9.324, 10.573], [3.679, 10.112, 8.087], [10.27, 10.38, 7.104], [5.789, 1.922, 10.905], [9.988, 9.17, 8.118], [6.169, 7.696, 6.705], [6.127, 0.39, 8.269], [6.913, 9.432, 8.963], [2.292, 5.458, 16.192], [9.416, 6.224, 5.347], [9.2, 7.764, 5.842], [9.574, 3.2, 9.841], [3.893, 5.039, 9.068], [2.318, 8.538, 13.326], [0.879, 0.145, 13.064], [1.376, 8.329, 10.118], [8.571, 9.499, 8.795], [10.389, 3.931, 8.644], [6.239, 5.638, 10.244], [7.301, 1.715, 10.366], [5.296, 3.344, 10.405], [2.496, 5.222, 11.468], [4.462, 1.037, 16.898], [9.216, 4.729, 6.001], [3.746, 9.859, 6.467], [6.428, 7.874, 8.328], [5.076, 3.48, 5.839], [2.205, 9.547, 5.927], [0.645, 10.102, 5.771], [0.906, 2.618, 6.102], [0.977, 9.071, 8.738], [0.717, 1.18, 5.299], [2.36, 7.112, 9.689], [3.995, 2.358, 6.368], [5.842, 6.102, 6.406], [2.51, 2.918, 5.976], [4.596, 0.791, 8.75], [8.35, 3.473, 11.994], [0.59, 2.769, 7.722], [10.373, 3.712, 5.425], [2.148, 9.495, 10.943], [10.183, 8.895, 5.076], [10.283, 9.367, 15.679], [5.742, 1.845, 12.545], [2.663, 5.879, 17.694], [9.073, 3.724, 22.08], [7.356, 0.993, 16.889], [5.833, 9.861, 16.176], [5.184, 4.057, 17.866], [0.324, -0.411, 22.373], [5.573, 7.498, 23.47], [2.069, 2.251, 23.472], [5.573, 8.971, 22.081], [7.419, 4.605, 20.124], [8.941, 3.108, 19.927], [5.573, 0.999, 21.887], [0.278, 9.545, 20.182], [-0.55, 6.788, 19.107], [3.821, 0.954, 23.845], [0.323, 0.959, 23.845], [9.377, 1.405, 18.996], [5.459, 3.495, 19.748], [9.073, 2.253, 23.472], [2.074, 8.974, 22.086], [9.147, 8.364, 19.938], [5.57, 2.25, 23.472], [9.339, 6.154, 16.459], [0.323, 6.207, 23.846], [9.076, 7.502, 23.474], [3.527, 0.299, 18.606], [2.073, 1.002, 21.887], [5.758, 9.773, 18.33], [3.823, -0.412, 22.372], [3.821, 4.836, 22.366], [7.57, 0.42, 18.772], [5.576, 6.248, 21.883], [3.752, 4.493, 20.306], [7.319, 0.955, 23.843], [8.754, 2.43, 16.451], [4.6, 7.108, 18.957], [0.332, 0.072, 18.017], [7.324, 6.205, 23.839], [0.322, 4.841, 22.369], [5.678, 8.424, 19.902], [0.319, 3.402, 23.899], [3.783, 4.795, 15.748], [3.998, 2.421, 14.388], [7.012, 2.099, 19.732], [3.821, 3.396, 23.893], [8.314, 5.858, 18.216], [0.289, 3.904, 20.242], [9.079, 1.004, 21.889], [2.074, 7.5, 23.472], [4.134, 1.99, 19.608], [5.146, 7.965, 16.1], [2.094, 9.555, 17.896], [8.769, 3.812, 17.982], [7.321, 3.397, 23.895], [7.362, 7.336, 19.354], [9.075, 8.974, 22.085], [7.379, -0.838, 20.364], [7.632, 9.39, 15.391], [5.572, 3.721, 22.08], [4.816, 6.27, 17.206], [9.01, 9.486, 18.261], [3.824, 6.203, 23.839], [2.072, 6.251, 21.885], [9.084, 6.253, 21.886], [5.331, 0.112, 14.446], [7.322, 4.836, 22.368], [-0.157, 1.41, 16.604], [2.07, 3.724, 22.084], [7.323, -0.414, 22.372], [3.825, 8.644, 23.897], [7.322, 8.646, 23.898], [0.325, 8.65, 23.902], [4.774, 2.902, 16.157], [1.769, 1.403, 18.768], [-0.023, 4.949, 11.914], [5.658, 7.4, 12.345], [7.45, 6.99, 14.61], [0.334, 2.835, 13.079], [2.061, 7.477, 19.495], [3.435, 0.445, 12.673], [0.72, 7.965, 14.492], [3.703, 6.392, 13.221], [8.617, 8.494, 11.39], [2.19, 3.016, 19.991], [9.137, 0.914, 14.207], [9.156, 8.806, 13.436], [3.92, 9.582, 20.212], [2.216, 6.741, 15.237], [0.036, 7.82, 10.894], [6.763, 5.991, 16.957], [7.174, 3.409, 13.6]]}, "run_times": ["melt and quench of 2 cells with the learned potential PET-MAD, 64 runs (162 atoms): 3,182 to 5,678 s each on 4 vCPUs (AMD EPYC, Intel Xeon).", "r²SCAN relaxation, 128 runs (162 atoms): 132 to 921 s each on 16 vCPUs (AMD EPYC, Intel Xeon).", "HSE06 single point, 4 runs (162 atoms): 503 to 770 s each on 16 vCPUs (AMD EPYC)."]}